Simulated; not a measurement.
{"formula": "K2ZnGe2O6", "space_group": "C222_1", "property": "elastic stiffness", "method": {"name": "r²SCAN, from the stresses under strains of about 1% with the atoms relaxed, at 0 K", "program": "dft", "known_error": "In our tests of r²SCAN on semiconductors and insulators without moments, the bulk modulus was typically 6% from the measured one (167 crystals), and the shear modulus 4%, mostly too high (57)."}, "notes": ["The constants are the independent ones, in Voigt's notation, with x along a and y in the plane of a and b.", "The first three moduli are a polycrystal's, as Hill's means of Reuss's and Voigt's bounds, and they give the sound speeds and the Debye temperature. The hydrostatic bulk modulus is a single crystal's, in the limit of zero pressure. The minimum conductivity is Cahill's estimate of what vibrations alone would carry in the same solid fully disordered, at high temperature, and isn't the crystal's.", "An elastically stable crystal can still have unstable vibrations.", "The remaining notes are on the crystal's structure and ground state.", "The gap in r²SCAN is typically 20 to 30% too narrow, by our tests."], "values": {"bulk_modulus_GPa": 49.0, "shear_modulus_GPa": 23.3, "young_modulus_GPa": 60.4, "poisson_ratio": 0.29, "elastically_stable": true, "elastic_constants_GPa": {"C11": 52.8, "C12": 30.9, "C13": 36.0, "C22": 94.2, "C23": 35.2, "C33": 120, "C44": 18.3, "C55": 33.9, "C66": 17.4}, "density_g_per_cm3": 3.78, "hydrostatic_bulk_modulus_GPa": 45.8, "bulk_modulus_bounds_GPa": [45.8, 52.3], "shear_modulus_bounds_GPa": [21.8, 24.9], "universal_anisotropy_index": 0.86, "bulk_over_shear_modulus": 2.1, "young_moduli_along_x_y_z_GPa": [37.1, 74.0, 92.5], "linear_compressibilities_along_x_y_z_per_TPa": [14.3, 4.97, 2.61], "longitudinal_sound_speed_km_per_s": 4.61, "transverse_sound_speed_km_per_s": 2.49, "mean_sound_speed_km_per_s": 2.77, "debye_temperature_K": 332, "minimum_lattice_thermal_conductivity_W_per_m_K": 0.86}, "structure": {"cell": {"a": 6.376, "b": 9.806, "c": 10.825}, "sites": [["K", "8c", 0.111, 0.1739, 0.0764], ["Zn", "4b", 0, 0.7989, 0.25], ["Ge", "8c", 0.1596, 0.4907, 0.8606], ["O", "4a", 0.5057, 0, 0], ["O", "4b", 0, 0.426, 0.25], ["O", "8c", 0.1199, 0.0918, 0.6178], ["O", "8c", 0.2121, 0.3232, 0.8224]], "relaxed_in": "r²SCAN", "starting_structure": "a calculated one from the Materials Project"}, "ground_state": {"method": "r²SCAN", "program": "dft", "energy_above_hull_meV_per_atom": 0, "magnetic_order": "none"}, "run_times": {"this_property": ["r²SCAN relaxation in a fixed cell for the elastic constants, 3 runs (22 atoms, 75 k-points): from 73 s to 2.3 min (both of those: 6 steps) on 4 vCPUs (Intel Xeon), summing to 4.9 min.", "r²SCAN relaxation in a fixed cell for the elastic constants, 2 runs (22 atoms, 75 k-points): 4 s (5 steps) and 4 s (6 steps) on one H100 GPU.", "r²SCAN relaxation in a fixed cell for the elastic constants, 2 runs (22 atoms, 75 k-points): 24 s (5 steps) and 31 s (6 steps) on 16 vCPUs (AMD EPYC).", "Together these used 34 vCPU-minutes and 8 s of an H100."]}}